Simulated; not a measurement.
{"formula": "K4LiNp3O12", "space_group": "I4/mmm", "property": "magnetic ordering temperature, exchange couplings and magnons", "method": {"name": "r²SCAN+U (U = 1 eV on Np) fit to collinear orders' energies, with a classical Monte Carlo", "program": "The DFT code and UppASD 6.0.2", "known_error": "Our tests had too few crystals with such spins to give its error."}, "notes": ["These values belong to the calculated collinear order, which may well not be the real one, and another order would have others.", "The couplings are from the energies of collinear orders, with the relaxed crystal held. 13 runs were made, in cells of up to 40 atoms. The k-meshes have 18 to 27 points.", "The Curie–Weiss temperature is much rougher than an ordering temperature, and can have the wrong sign where couplings compete.", "With the same couplings, quantum spins S would have mean-field and Curie–Weiss temperatures (S + 1)/S times as large as these classical ones.", "With a U the couplings and magnons may still be too strong. Classical spins order too low, which can hide that in the temperature.", "An element's sites are numbered as they come in the structure.", "The remaining notes are on the crystal's structure and ground state.", "The ground state's moments on neptunium are the spins alone, without the orbital moments that spin–orbit coupling brings. The real moments on neptunium, and their order, may be quite different, or they may vanish.", "With spin–orbit coupling a gap in r²SCAN+U is usually too narrow, so it needn't be nearer the real one than the gap without.", "r²SCAN+U can choose the wrong magnetic order, or give one to a crystal that really has none.", "With a U, an order of the f orbitals can distort a crystal far more than it really does."], "structure": {"cell": {"a": 8.508, "c": 8.501}, "sites": [["K", "8f", 0.25, 0.25, 0.25], ["Li", "2a", 0, 0, 0], ["Np", "2b", 0, 0, 0.5], ["Np", "4c", 0, 0.5, 0], ["O", "4d", 0, 0.5, 0.25], ["O", "4e", 0, 0, 0.2789], ["O", "8i", 0.2787, 0, 0], ["O", "8j", 0.2566, 0.5, 0]], "relaxed_in": "r²SCAN+U (U = 1 eV on Np)", "starting_structure": "a calculated one from the Alexandria database"}, "values": {"neel_temperature_K": null}, "ground_state": {"method": "r²SCAN+U", "program": "dft", "energy_above_hull_meV_per_atom": 10, "magnetic_order": "antiferromagnetic"}, "notes_on_the_results": {"notes": ["Because of the f moments of Np, none of the figures below is given as a value.", "They are fitted to E = −Σ J e·e over pairs of unit vectors, so a positive J favours parallel spins. There are 6 couplings, out to 8.5 Å, which take in those of longer bonds. Of the couplings, 1 is too small to tell from none, and taken as none. The fit misses the energies by 0.00 meV per spin, where those energies span 8.7 meV per spin. The spins are Np2 1.0 μB, by the orders' net moments. Spin–orbit coupling is left out, and the functional describes the f moments of Np badly, so what follows may be far from the truth.", "The chief couplings in meV, each with the first atom's number of such neighbours and how their spins lie: Np2–Np2 −4.19 (2 at 4.25 Å, opposed), −0.05 (4 at 6.02 Å, opposed), 0.00 (8 at 7.37 Å, parallel), +0.11 (2 at 8.50 Å, parallel), +0.02 (2 at 8.50 Å, parallel).", "All of one atom's couplings add up to: Np2 +8.79 meV. In such a sum each counts as positive where it favours this order. In the model, parallel spins lie 8.6 meV per spin above this order, with the structure held.", "In the model this order is stable against every small turn, so no spiral, canting or other order lies lower.", "In a classical Monte Carlo (UppASD) it orders at 9.9 K, against 34 K in mean field. The Curie–Weiss temperature is −32 K for these classical spins.", "Magnons, by UppASD's linear spin-wave theory without anisotropy: their band is 18 meV wide, and long waves travel at 11 km/s in the fastest direction and 2.9 in the slowest.", "The remaining notes are on the crystal's structure and ground state.", "The crystal's relaxation began in space group Im-3m with 20 atoms in the primitive cell, and didn't keep that symmetry."]}, "run_times": {"this_property": ["r²SCAN+U single point, 2 runs (20 atoms, 3×3×3 k-mesh, spin-polarised): 61 to 85 s each on 4 vCPUs (Intel Xeon).", "r²SCAN+U single point, 11 runs (40 atoms, spin-polarised): from 22 s (3×3×3 k-mesh) to 2.0 min (18 k-points) on 16 vCPUs, summing to 12 min.", "UppASD, classical Heisenberg Monte Carlo temperature scan with the model's ground state and spin waves (2 spins and 18 couplings per cell, supercells of some thousands of spins): 23 s on 16 vCPUs (Intel Xeon).", "Together these used 3.6 vCPU-hours."]}}